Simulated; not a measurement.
{"formula": "Y5Sc4Mg", "space_group": "P2/m", "property": "relaxed structure and formation energy", "method": {"name": "r²SCAN", "program": "dft", "known_error": "On alloys and other crystals with few anions or none in our tests, it missed measured formation enthalpies by 0.05 eV per atom and volumes by 1.5% on average. Its competing phases and elements may have used any of our builds. Put on one zero, their energies agreed within 0.13 meV per atom in nine of ten, but about one magnetic run in fifty ended in another state."}, "notes": ["A learned potential took the relaxation's first steps, and DFT finished it. No distortion of lower symmetry was looked for, except any that an order of spins or orbitals brings, so the crystal may be unstable against one.", "The hull is built from a list of measured and predicted phases of these elements, in the same method. Most of those were relaxed by a learned potential and then loosely by DFT, which in a few left the potential's cell as it was.", "In our tests the cohesive energies of 22 transition metals missed by 0.4 eV per atom on average, and a compound carries its elements' errors in proportion.", "The states at the Fermi level are averaged over about 0.1 eV.", "A label such as Y1 counts that element's sites, in the structure's order.", "The formation energy is relative to hcp Y (ferromagnetic in r²SCAN, unlike the real metal; the moments lower that metal by about 40 meV per Y atom), hcp Sc (ferromagnetic in r²SCAN, unlike the real metal; the moments lower that metal by about 40 meV per Sc atom) and hcp Mg.", "Our list of phases has no other structure of this formula, so none was compared.", "r²SCAN can give a metal moments that are too large, or that the real one lacks, and can choose the wrong order."], "caution": "Some of these results are doubtful; see the notes after them.", "structure": {"cell": {"a": 8.09, "b": 3.559, "c": 20.159, "beta": 92.49}, "sites": [["Y", "2m", 0.2089, 0, 0.7182], ["Y", "2m", 0.2252, 0, 0.3128], ["Y", "2m", 0.2628, 0, 0.8964], ["Y", "2m", 0.278, 0, 0.0893], ["Y", "2m", 0.2845, 0, 0.4851], ["Sc", "2n", 0.0404, 0.5, 0.5858], ["Sc", "2n", 0.0507, 0.5, 0.186], ["Sc", "2n", 0.4504, 0.5, 0.6174], ["Sc", "2n", 0.4708, 0.5, 0.2102], ["Mg", "1b", 0, 0.5, 0], ["Mg", "1e", 0.5, 0.5, 0]], "relaxed_in": "r²SCAN", "before_relaxation": {"source": "a calculated one from the Alexandria database", "space_group": "P4/mmm", "cell": {"a": 3.498, "c": 23.079}, "sites": [["Y", "1a", 0, 0, 0], ["Y", "2g", 0, 0, 0.2011], ["Y", "2g", 0, 0, 0.4016], ["Sc", "2h", 0.5, 0.5, 0.1007], ["Sc", "2h", 0.5, 0.5, 0.3021], ["Mg", "1d", 0.5, 0.5, 0.5]]}}, "values": {"formation_energy_eV_per_atom": 0.027, "energy_above_hull_meV_per_atom": 50, "cohesive_energy_eV_per_atom": 3.81, "band_gap_eV": 0.0, "states_at_fermi_level_per_eV_per_atom": 0.88, "unenhanced_sommerfeld_coefficient_mJ_per_K2_per_mol_of_atoms": 2.06, "density_g_per_cm3": 3.71, "volume_Å3_per_atom": 29.0, "magnetic_order": "ferromagnetic", "kind_of_order_is_decided_in_this_method": false, "net_moment_μB_per_formula_unit": 5.25, "dimensions_of_bonding": 3, "is_polar": false, "nearest_neighbours_Å": {"Y–Mg": 3.15, "Y–Sc": 3.27, "Sc–Sc": 3.35}, "neighbours": {"Y1 and Y2": "8 Sc at 3.37 to 3.51 Å and 4 Y at 3.49 to 3.60 Å [anticuboctahedron]", "Y3": "4 Mg (2 at 3.30 and 2 at 3.53 Å), 4 Sc (2 at 3.46 and 2 at 3.58 Å) and 5 Y at 3.56 to 3.88 Å", "Y4": "4 Mg (2 at 3.15 and 2 at 3.33 Å), 4 Sc (2 at 3.27 and 2 at 3.35 Å) and 4 Y (2 at 3.56, 1 at 3.71 and 1 at 3.88 Å)", "Y5": "8 Sc (2 at 3.40, 4 at 3.43 and 2 at 3.52 Å) and 4 Y (1 at 3.49, 1 at 3.51 and 2 at 3.56 Å) [anticuboctahedron]", "Sc1, Sc3 and Sc4": "4 Sc at 3.35 to 3.56 Å and 8 Y at 3.35 to 3.58 Å [anticuboctahedron]", "Sc2": "8 Y at 3.27 to 3.46 Å, 3 Sc (1 at 3.41 and 2 at 3.56 Å) and 1 Mg at 3.75 Å [anticuboctahedron]", "Mg1": "8 Y (4 at 3.33 and 4 at 3.53 Å), 2 Mg at 3.56 Å and 2 Sc at 3.75 Å", "Mg2": "8 Y (4 at 3.15 and 4 at 3.30 Å) and 2 Mg at 3.56 Å"}, "lowest_mixture_of_other_formulas": [{"formula": "Sc", "share_of_atoms": 0.4}, {"formula": "Y", "share_of_atoms": 0.4}, {"formula": "YMg", "space_group": "Pm-3m", "share_of_atoms": 0.2, "formation_energy_eV_per_atom": -0.112, "structure_is_from": "the Materials Project"}], "energy_above_that_mixture_meV_per_atom": 50}, "notes_on_the_results": {"notes": ["The crystal's relaxation began in space group P4/mmm with 10 atoms in the primitive cell, and didn't keep that symmetry.", "The magnetic order is undecided, since the lowest states are too close to rank with confidence."]}, "run_times": {"relaxation_and_ground_state": ["The learned potential PET-MAD, first guess at the structure, which DFT may not use (10 atoms): 9 s on 4 vCPUs (AMD EPYC).", "r²SCAN single point (10 atoms, 49 k-points, spin-polarised): 66 s on 4 vCPUs (AMD EPYC).", "r²SCAN single point, 5 runs (20 atoms, spin-polarised, light settings): from 37 s to 6.7 min (both of those: 64 k-points) on 16 vCPUs (AMD EPYC), summing to 10 min.", "r²SCAN relaxation, 8 runs (spin-polarised): from 18 s (10 atoms, 128 k-points, 2 steps) to 7.3 min (40 atoms, 36 k-points, 12 steps) on 16 vCPUs (AMD EPYC), summing to 18 min.", "r²SCAN single point, 21 runs (10 atoms, light settings): from 14 s (128 k-points) to 64 s (162 k-points, spin-polarised) on 4 vCPUs (AMD EPYC), summing to 13 min.", "r²SCAN single point, 13 runs (spin-polarised): from 19 s (10 atoms, 392 k-points) to 6.0 min (40 atoms, 36 k-points, light settings) on 16 vCPUs (AMD EPYC), summing to 22 min.", "r²SCAN single point with band energies (20 atoms, 160 k-points, bands at 128 k-points, spin-polarised): 91 s on 16 vCPUs (AMD EPYC).", "Together these used 15 vCPU-hours."]}}